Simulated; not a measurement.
{"formula": "K5IO6", "space_group": "C2/m", "property": "relaxed structure and formation energy", "method": {"name": "r²SCAN", "program": "dft", "known_error": "On oxides and halides in our tests, it missed measured formation enthalpies by 0.07 eV per atom and volumes by 1% on average. Its competing phases and elements may have used any of our builds. Put on one zero, their energies agreed within 0.13 meV per atom in nine of ten, but about one magnetic run in fifty ended in another state."}, "notes": ["A learned potential took the relaxation's first steps, and DFT finished it. No distortion of lower symmetry was looked for, except any that an order of spins or orbitals brings, so the crystal may be unstable against one.", "The values with spin–orbit coupling rest on a further run, with no atom moved. All the others leave it out.", "The hull is built from a list of measured and predicted phases of these elements, in the same method. Most of those were relaxed by a learned potential and then loosely by DFT, which in a few left the potential's cell as it was.", "A label such as K1 counts that element's sites, in the structure's order.", "The formation energy is relative to bcc K, solid I₂ and O₂ molecules.", "Our list of phases has no other structure of this formula, so none was compared.", "The gap in r²SCAN is typically 20 to 30% too narrow, by our tests."], "values": {"formation_energy_eV_per_atom": -1.368, "energy_above_hull_meV_per_atom": 0, "cohesive_energy_eV_per_atom": 3.25, "band_gap_eV": 2.45, "gap_is_direct": false, "least_direct_gap_eV": 2.51, "density_g_per_cm3": 3.36, "volume_Å3_per_atom": 17.21, "magnetic_order": "none", "formation_energy_with_spin_orbit_eV_per_atom": -1.36, "band_gap_with_spin_orbit_eV": 2.45, "least_direct_gap_with_spin_orbit_eV": 2.51, "dimensions_of_bonding": 3, "is_polar": false, "nearest_neighbours_Å": {"I–O": 1.9, "K–O": 2.62}, "neighbours": {"K1": "6 O (4 at 2.62 and 2 at 3.33 Å)", "K2": "6 O (2 at 2.64, 2 at 2.65 and 2 at 3.19 Å)", "K3": "6 O (2 at 2.68, 2 at 2.69 and 2 at 2.74 Å)", "I": "6 O (2 at 1.90 and 4 at 1.92 Å) [IO₆ octahedron]", "O1": "1 I at 1.90 Å and 5 K (2 at 2.64, 2 at 2.69 and 1 at 3.33 Å)", "O2": "1 I at 1.92 Å and 5 K (4 at 2.62 to 2.74 and 1 at 3.19 Å)"}, "shortest_distances_of_other_pairs_Å": {"K–I": 3.59, "K–K": 3.6}, "lowest_mixture_of_other_formulas": [{"formula": "K4IO5", "space_group": "I4", "share_of_atoms": 0.833, "formation_energy_eV_per_atom": -1.284, "structure_is_from": "Alexandria"}, {"formula": "K2O2", "space_group": "Cmce", "share_of_atoms": 0.167, "formation_energy_eV_per_atom": -1.18, "structure_is_from": "the Materials Project"}], "energy_above_that_mixture_meV_per_atom": -101}, "structure": {"cell": {"a": 6.462, "b": 10.973, "c": 6.244, "beta": 111.1}, "sites": [["K", "2a", 0, 0, 0], ["K", "4g", 0, 0.331, 0], ["K", "4h", 0, 0.1655, 0.5], ["I", "2d", 0, 0.5, 0.5], ["O", "4i", 0.3225, 0, 0.6862], ["O", "8j", 0.1857, 0.3766, 0.6921]], "relaxed_in": "r²SCAN", "before_relaxation": {"source": "a calculated one, made by putting other elements into a structure from the Materials Project or the Crystallography Open Database and relaxing it with the learned potential PET-OMat", "space_group": "C2/m", "cell": {"a": 6.563, "b": 11.165, "c": 6.381, "beta": 111.12}, "sites": [["K", "2a", 0, 0, 0], ["K", "4g", 0, 0.3371, 0], ["K", "4h", 0, 0.1662, 0.5], ["I", "2d", 0, 0.5, 0.5], ["O", "4i", 0.3206, 0, 0.6828], ["O", "8j", 0.1847, 0.3771, 0.6927]]}}, "notes_on_the_results": {"notes": ["The relaxed crystal is itself among the listed phases, one built by analogy with a form of Na₅IO₆.", "No moments survive from a start with parallel spins.", "The band gap is indirect, from the zone-boundary point k = (0.5, 0.5, −0.5) to Γ. The least direct gap lies at Γ. Here k is in the reciprocal axes of the conventional cell."]}, "run_times": {"relaxation_and_ground_state": ["The learned potential PET-MAD, first guess at the structure, which DFT may not use (12 atoms): 16 s on 4 vCPUs (Intel Xeon).", "r²SCAN single point, 3 runs (12 atoms): from 7 s (36 k-points) to 19 s (192 k-points) on 4 vCPUs (AMD EPYC), summing to 36 s.", "r²SCAN relaxation (12 atoms, 48 k-points, 5 steps): 15 s on 4 vCPUs (AMD EPYC).", "r²SCAN single point with band energies (12 atoms, 60 k-points, bands at 119 k-points): 7 s on 16 vCPUs (AMD EPYC).", "r²SCAN single point with band energies (12 atoms, 60 k-points, bands at 57 k-points): 16 s on 4 vCPUs (AMD EPYC).", "r²SCAN+SOC single point with band energies (12 atoms, 36 k-points, bands at 11 k-points): 7 s on 16 vCPUs (Intel Xeon).", "Together these used 9.3 vCPU-minutes."]}}